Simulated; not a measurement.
{"formula": "LiGaO2", "space_group": "R-3m", "property": "dielectric response", "method": {"name": "r²SCAN perturbation theory, at 0 K", "program": "dft", "known_error": "In our tests against measurements, in r²SCAN, electronic permittivities of main-group and closed-shell compounds were typically 4% too high (65 crystals), and static ones under 20 were 4% off (85, mostly measured at room temperature)."}, "notes": ["The indices and the reflectance, at normal incidence, hold well below the gap and above the vibrations, and the polarisability is by Clausius and Mossotti's relation. A single permittivity is a mean over directions, and the single index and the reflectance follow from the mean electronic permittivity. The principal indices are listed lowest first, and the birefringence is their spread.", "Tensors have x along a and y in the plane of a and b, and a Born tensor is that of the atom at its site's listed position, with a row for each direction of the field.", "The listed frequencies are harmonic, at Γ and transverse, with each degenerate set given once. Stability away from Γ wasn't calculated.", "The remaining notes are on the crystal's structure and ground state.", "The measured crystal that matches it was made under high pressure, and may be only metastable at normal pressure.", "A real form can lie above another if it is made at high pressure or temperature. DFT can also misrank two forms, as r²SCAN puts rutile above anatase, and hcp Co above bcc.", "The gap in r²SCAN is typically 20 to 30% too narrow, by our tests."], "structure": {"cell": {"a": 2.908, "c": 14.408}, "sites": [["Li", "3a", 0, 0, 0], ["Ga", "3b", 0, 0, 0.5], ["O", "6c", 0, 0, 0.2415]], "relaxed_in": "r²SCAN", "starting_structure": "a measured one from the Crystallography Open Database"}, "values": {"static_permittivity": 15.3, "electronic_permittivity": 3.46, "ionic_permittivity": 11.8, "refractive_index": 1.86, "principal_refractive_indices": [1.761, 1.909, 1.909], "birefringence": 0.148, "reflectance_below_the_gap": 0.091, "electronic_polarisability_Å3_per_formula_unit": 3.79, "static_permittivity_tensor": [[17.1, 0, 0], [0, 17.1, 0], [0, 0, 11.7]], "electronic_permittivity_tensor": [[3.65, 0, 0], [0, 3.65, 0], [0, 0, 3.1]], "born_charges_e": [{"site": "Li", "mean": 1.18, "tensor": [[1.05, 0, 0], [0, 1.05, 0], [0, 0, 1.42]]}, {"site": "Ga", "mean": 2.94, "tensor": [[3.36, 0, 0], [0, 3.36, 0], [0, 0, 2.1]]}, {"site": "O", "mean": -2.06, "tensor": [[-2.2, 0, 0], [0, -2.2, 0], [0, 0, -1.76]]}], "infrared_active_frequencies_cm-1": [213, 337, 346, 552], "permittivity_that_each_adds": [2.18, 6.77, 2.84, 0.01], "other_optical_frequencies_cm-1": [352, 593], "highest_polar_longitudinal_frequency_cm-1": 681}, "measured": ["Measured on LiGaO2 (Pna21): electronic permittivity 2.93 (along b, by spectroscopic ellipsometry).", "Measured on LiGaO2 (Pna21): electronic permittivity 3.05 (along a).", "Measured on LiGaO2 (Pna21): electronic permittivity 3.017 (along c, ellipsometry).", "Measured on LiGaO2 (Pna21): refractive index 1.735 (single crystal, at 1600 nm, greatest principal value, x and z indices not resolved).", "Measured on LiGaO2 (Pna21): refractive index 1.7791 (single crystal, at 500 nm, greatest principal value).", "Measured on LiGaO2 (Pna21): refractive index 1.7589 (single crystal, at 620 nm, middle principal value).", "Measured on LiGaO2 (Pna21): static permittivity 8.5 (for longitudinal-wave transducer element)."], "ground_state": {"method": "r²SCAN", "program": "dft", "energy_above_hull_meV_per_atom": 38, "magnetic_order": "none"}, "notes_on_the_results": {"notes": ["Of the 11.8 that the ions add to the mean permittivity, 6.77 comes from the vibration at 337 cm⁻¹ (kinetic energy 70% O and 29% Ga), 2.84 from that at 346 cm⁻¹ (50% Li and 45% O) and 2.18 from that at 213 cm⁻¹ (93% Li). The polar vibrations' mean frequency, weighted by what each adds and taken over inverse squares, is 300 cm⁻¹.", "The lowest optical vibration's kinetic energy is 93% Li, and the highest one's 100% O.", "The structure's symmetry forbids piezoelectricity.", "The remaining notes are on the crystal's structure and ground state.", "The crystal lies 38 meV per atom above another structure of this formula, a measured one (COD 1526802) in space group Pna2_1."]}, "run_times": {"this_property": ["r²SCAN DFPT Γ-point phonons, permittivity and Born charges with their ground state (4 atoms, 256 k-points, further k-points of its own for the field's response): 15 s on 4 vCPUs (Intel Xeon)."]}}